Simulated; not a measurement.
{"formula": "Th3Au4", "space_group": "R-3", "property": "optical response and colour of a metal", "method": {"name": "r²SCAN", "program": "dft", "known_error": "In our tests on 21 metals, its reflectance near 633 nm missed the measured one by 4 percentage points in the median, but by 19 to 28 in copper, TiN and AuAl₂, and in an earlier test by 38 in VN."}, "notes": ["The spectrum is that of independent particles, without local fields or spin–orbit coupling. The free electrons' damping isn't calculated, but taken as 0.1 eV. The transitions between bands are smeared by 0.1 eV, and their lifetimes, which would smooth peaks and dips, are left out.", "A reflectance is a flat surface's at normal incidence, and the colour is that of its mirror reflection in daylight. They and ε are means over polarisations. The film is free-standing and has that mean ε, and the sunlight is AM1.5G. The sphere is far smaller than the wavelength, and a value for a range is a mean over photon energy.", "r²SCAN puts the filled d bands of Au too high, so any transitions from them begin too low, in a true metal by some tenths of an eV.", "The lowest plasmon is taken as the first energy at which ε₁ rises through zero with an ε₂ under 2, or under 5 if that zero is sharp. The strongest peak of energy loss can lie far higher. Over 8 eV ε₁ often grazes zero, so the plasmon can be many eV wide, and another zero could have counted. Its energy hasn't been tested against measurement."], "structure": {"cell": {"a": 13.795, "c": 6.293}, "sites": [["Th", "18f", 0.0455, 0.2108, 0.2384], ["Au", "3a", 0, 0, 0], ["Au", "3b", 0, 0, 0.5], ["Au", "18f", 0.0551, 0.447, 0.376]], "relaxed_in": "r²SCAN", "starting_structure": "a calculated one from the Materials Project"}, "values": {"unscreened_plasma_energy_of_free_electrons_eV": 2.2, "least_unscreened_plasma_energy_over_polarisations_eV": 1.99, "polarisation_of_plasmon_and_onset": "across c", "lowest_plasmon_eV": 12.92, "interband_onset_eV": null, "reflectance_percent": {"450 nm": 50, "550 nm": 61, "633 nm": 63, "650 nm": 64}, "permittivity_at_633_nm": {"ε1": -8.9, "ε2": 18}, "interband_ε2": {"0.5 eV": 105, "0.75 eV": 71, "1 eV": 48, "1.25 eV": 38, "1.5 eV": 28, "2 eV": 17, "3 eV": 7.5, "5 eV": 7.7}, "plasmonic_quality_−ε1/ε2_at_633_nm": 0.49, "colour_CIELAB": {"L*": 82, "a*": -1, "b*": 10, "C*": 10}, "sunlight_absorbed_by_an_opaque_piece_percent": 37, "daylight_through_a_10_nm_film_percent": 29, "width_of_hyperbolic_range_eV": 0.0, "absorption_of_a_small_sphere_in_water_um2_per_um3": {"400 to 700 nm": 24, "700 to 1350 nm": 4.4}, "mean_interband_ε2_from_800_to_2500_nm": 54}, "ground_state": {"method": "r²SCAN", "program": "dft", "energy_above_hull_meV_per_atom": 0, "magnetic_order": "none"}, "notes_on_the_results": {"notes": ["The free electrons' plasma energy is 2.20 eV (2.3 across c and 2.0 along c). The plasmon is given for light polarised across c, where the crystal conducts best. That polarisation's ε₁ first rises through zero at 3.29 eV, but with an ε₂ of 6.6 that is too damped to count as a plasmon. The lowest zero that is sharp, or has little loss, is the plasmon at 12.92 eV.", "Up to 8 eV, the mean ε₂ of the transitions between bands has a local peak of 8.4 at 6.3 eV. For light polarised across c, the ε₂ of the transitions between bands is already over 1 at 0.3 eV, the lowest energy that is looked at, so no onset is given. A clear window, in which it stays under 1 just above the plasmon, is looked for only where the plasmon lies under 5 eV.", "The absorption of a small sphere of it in water has no strong, clear peak between 0.5 and 5 eV, but rises to 51 μm² per μm³ by 5 eV. The sphere's plasmon needs ε₁ near −3.5 and a small ε₂.", "From 6.45 eV to 6.65 eV, ε₁ is negative for one polarisation and positive for another, and that is the widest of several such stretches. But to count as hyperbolic it has to be larger in size than ε₂ in both, and no such range is 0.05 eV wide. Within that stretch it comes nearest at 6.54 eV, where ε is −0.33 + 8.6i across c and 0.30 + 7.6i along c."]}, "run_times": {"this_property": ["r²SCAN single point with independent-particle optics (14 atoms, 175 k-points, 281 bands, k·p interpolation between the k-points): 63 s on 16 vCPUs (AMD EPYC)."]}}